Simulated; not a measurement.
{"subject": "Segregation of Cl to the coincidence interface of Ru(0001) with β-Si3N4(0001)", "series": ["Guests at the coincidence interface of Ru(0001) with β-Si3N4(0001), in which the guest changes", "Cl at the interfaces of Ru (hcp), in which the other material or the faces that meet changes"], "method": "Plane-wave PAW r²SCAN, at a cutoff of 510 eV, with no spin–orbit coupling, zero-point energy or entropy. The periodic cell has 318 sites and one guest for every 1.58 nm² of the interface, 13.5 Å from its images. Its size is fixed, and its second interface, whose atoms are held, is 12.5 Å away across the Ru. The learned potential PET-MAD proposed forms at the interface from 84 starts, and from more in a second search. r²SCAN relaxed 8 of those forms, mostly the likeliest to be lowest. The perfect crystal, in a cell of 96 sites, was searched likewise. The starts had the guest both on sites and in holes, and an atom that it replaces goes to the perfect crystal. A guest beside a vacancy wasn't tried, and a large one may lie lower there. Nor was it tried on the sites of the Si3N4 or inside that, where it may lie lower. Relaxations ran to 0.015 eV/Å, looser than the program's default, on 2 k-points with a Gaussian smearing of 0.25 eV. Each energy is a single point on 16 k-points, at a smearing of 0.15 eV, with a search for lower electronic states, extrapolated to no smearing. In those the program solves a few k-points and interpolates to the rest, which isn't its default, and the search's trials take a coarser mesh. The other cells' meshes are about as dense. The other methods are such single points on r²SCAN's lowest structures, scaled to their own volume of Ru: PBEsol (480 eV, lengths × 0.9954) and RPBE (480 eV, lengths × 1.0116). Neighbours are an element's atoms up to 1.25 times as far as its nearest. A segregation energy is a form's energy less that of the guest's lowest form in the perfect crystal, so a negative one means that the interface binds it. Whether the guest would dissolve or precipitate isn't tested.", "known_errors": "In our tests on 6 cases at interfaces, twice the area moved the lowest segregation energy by 0.04 eV on average (8% of the mean size, and at most 0.11 eV), and the change in the work of separation by 0.07 eV on average (8% of the mean size, and at most 0.18 eV). Harder searches on other potentials found a form over 0.05 eV lower, in the bulk or at the interface, in none of 20 random cases, and on the faces in 4 of 20. None of those tests had a compound wire or SiO2. ", "lab_check": "Too few measurements could be compared to pass or fail our segregation energies at interfaces. Against the only one, a loosely measured enthalpy at Al's interface with Al₂O₃, r²SCAN bound the guest too weakly, by 57% of the measured size.", "clean_interface": {"method": "r²SCAN", "surface_cells_of_wire_and_partner": [25, 3], "angle_between_their_shortest_lattice_vectors_deg": 30.0, "wire_strain_percent": 0, "partner_principal_strains_percent": [2.6, 2.6], "wire_thickness_A": 12.5, "partner_thickness_A": 12.0, "wire_atoms_in_a_full_layer": 25, "wire_atoms_added_at_the_interface": 0, "wires_outer_layers": [{"atoms": 25, "spacing_from_the_partners_first_layer_A": 2.01}], "pairs_across_the_interface": {"Ru-N": {"shortest_A": 2.09, "within_2.6_A": {"pairs_per_nm2": 11.4, "mean_A": 2.26}}, "Ru-Si": {"shortest_A": 2.3, "within_3.08_A": {"pairs_per_nm2": 17.1, "mean_A": 2.69}}}, "work_of_separation_J_m2": 2.63, "work_of_parting_one_layer_within_the_wire_J_m2": 5.14, "found_by": "learned potentials' searches over translations and the number of the wire's atoms, with the lowest forms relaxed in r²SCAN. The orientation and termination were chosen, and the interface was kept sharp."}, "in_the_perfect_crystal": [{"form": "in place of Ru", "r²SCAN": {"site_without_the_guest": {"neighbours": "12 Ru at a mean 2.67 Å", "Voronoi_volume_A3": 13.5}, "guest_off_that_site_A": 0.53, "guest_to_neighbours_A": {"Ru": [2.31, 2.31, 2.31, 2.82, 2.82, 2.82, 2.82, 2.83, 2.83]}, "guest_Voronoi_volume_A3": 14.2, "largest_move_of_the_host_A": 0.08, "guest_Bader_charge_e": -0.48}}], "at_the_interface": [{"form": "interstitial, 0.8 Å from the plane, towards the Si3N4", "such_places_per_nm2": 1.89, "r²SCAN": {"nearest_site_of_the_clean_cell_A": 2.05, "guest_to_neighbours_A": {"Ru": [2.36, 2.37, 2.48], "N": [2.75, 2.79, 2.81, 3.05, 3.11, 3.32], "Si": [3.0, 3.01, 3.03, 3.2, 3.23, 3.65]}, "guest_Voronoi_volume_A3": 16.8, "largest_move_of_the_host_A": 1.19, "guest_Bader_charge_e": -0.45, "segregation_energy_eV": -3.33}}, {"form": "in place of Ru, on the plane", "such_places_per_nm2": 1.89, "r²SCAN": {"site_without_the_guest": {"neighbours": "1 N at a mean 2.49 Å, 9 Ru at a mean 2.68 Å and 1 Si at a mean 2.62 Å", "Voronoi_volume_A3": 14.9}, "guest_off_that_site_A": 1.11, "guest_to_neighbours_A": {"Ru": [2.31, 2.49, 2.56], "N": [2.72, 2.89, 2.96, 3.38], "Si": [2.77, 3.0, 3.28]}, "guest_Voronoi_volume_A3": 17.8, "largest_move_of_the_host_A": 0.35, "guest_Bader_charge_e": -0.49, "segregation_energy_eV": -2.94}}, {"form": "interstitial, 1.0 Å from the plane, towards the Si3N4", "such_places_per_nm2": 1.89, "r²SCAN": {"nearest_site_of_the_clean_cell_A": 2.18, "guest_to_neighbours_A": {"Ru": [2.32, 2.46], "N": [2.66, 2.74, 2.78, 2.88, 2.91, 2.95], "Si": [2.74, 2.74, 2.91, 3.07, 3.13, 3.21]}, "guest_Voronoi_volume_A3": 16.1, "largest_move_of_the_host_A": 0.43, "guest_Bader_charge_e": -0.51, "segregation_energy_eV": -2.93}}, {"form": "in place of Ru, 1.0 Å from the plane", "such_places_per_nm2": 0.63, "r²SCAN": {"site_without_the_guest": {"neighbours": "9 Ru at a mean 2.62 Å and 4 N at a mean 3.22 Å", "Voronoi_volume_A3": 15.0}, "guest_off_that_site_A": 0.46, "guest_to_neighbours_A": {"Ru": [2.54, 2.55, 2.56, 2.86, 2.86, 2.86, 2.96, 2.97, 2.97], "N": [2.93, 2.95, 2.95, 2.95], "Si": [3.41, 3.41, 3.41, 4.02, 4.02, 4.03]}, "guest_Voronoi_volume_A3": 15.9, "largest_move_of_the_host_A": 0.13, "guest_Bader_charge_e": -0.5, "segregation_energy_eV": -2.75}}, {"form": "in place of Ru, 0.5 Å from the plane (the roomiest site)", "such_places_per_nm2": 1.89, "r²SCAN": {"site_without_the_guest": {"neighbours": "9 Ru at a mean 2.66 Å, 4 N at a mean 3.35 Å and 2 Si at a mean 3.29 Å", "Voronoi_volume_A3": 15.1}, "guest_off_that_site_A": 0.77, "guest_to_neighbours_A": {"Ru": [2.35, 2.38, 2.54, 2.91, 2.93], "N": [2.73, 2.91, 2.97], "Si": [3.06, 3.26, 3.47]}, "guest_Voronoi_volume_A3": 16.3, "largest_move_of_the_host_A": 0.2, "guest_Bader_charge_e": -0.48, "segregation_energy_eV": -2.7}}, {"form": "in place of Ru, 0.5 Å from the plane", "such_places_per_nm2": 1.89, "r²SCAN": {"site_without_the_guest": {"neighbours": "1 Si at a mean 2.30 Å, 9 Ru at a mean 2.63 Å and 5 N at a mean 3.41 Å", "Voronoi_volume_A3": 13.3}, "guest_off_that_site_A": 0.8, "guest_to_neighbours_A": {"Si": [2.09], "Ru": [2.41, 2.45, 2.86, 2.91, 2.95, 2.95], "N": [2.83, 2.95, 2.98, 3.06, 3.21]}, "guest_Voronoi_volume_A3": 15.4, "largest_move_of_the_host_A": 0.22, "guest_Bader_charge_e": -0.79, "segregation_energy_eV": -2.3}}], "lowest_form": {"segregation_energy_eV": {"r²SCAN": -3.33, "PBEsol": -3.4, "RPBE": -3.1}, "agreement": "The methods agree on the sign. In r²SCAN, PBEsol and RPBE the interface binds the guest. They span 0.30 eV, or 9% of the largest."}, "cohesion": {"method": "The cell is parted between its two materials by 13 Å of vacuum, with a dipole correction, and relaxed. The change in the work of separation is the guest's energy on the faces less that in its lowest form at the interface (Rice and Wang's measure), so a positive one strengthens it and a negative one embrittles it. This is ideal brittle parting, with no plasticity, and it matters only as far as the guest gathers there. r²SCAN relaxed 4 of the potential's forms on the faces. The two materials stay joined at the cell's second interface.", "lab_check": "This sort missed its lab check, of the sign of a guest's effect on adhesion. With the guest in the lowest form that counted on either face, r²SCAN (in some cases r²SCAN+rVV10) had the right sign in 12 of 13 cases where it lowers a measured adhesion, and in 6 of 11 where it raises one (3 of 11 before we found values on oxides' faces unsound, and stopped counting them). With the guest kept on the wire's face those were 9 of 13 and 9 of 11. Most of the measurements are loose, and a bare face can be far more reactive than a real one.", "doubts": ["Some of these results are doubtful; see the notes after them."], "with_the_guest_on_the_face_of_the_wire": {"form": "added, 2.0 Å beyond the outermost plane of the face of Ru", "r²SCAN": {"guest_to_neighbours_A": {"Ru": [2.48, 2.49, 2.49]}, "largest_move_of_the_host_A": 0.05, "guest_Bader_charge_e": -0.49, "change_in_work_function_eV": -0.03, "segregation_energy_eV": -6.37}, "change_in_work_of_separation_eV_per_guest": {"r²SCAN": -3.04, "PBEsol": -2.73, "RPBE": -2.95}, "at_this_coverage": {"r²SCAN": {"J_m2": -0.31, "percent_of_the_clean_work": -11.7}}, "agreement": "The methods agree on the sign. In r²SCAN, PBEsol and RPBE it lowers the work of separation of the interface. They span 0.31 eV, or 10% of the largest."}, "with_the_guest_on_the_face_of_the_other_material": {"form": "added, 1.6 Å beyond the outermost plane of the face of Si3N4", "r²SCAN": {"guest_to_neighbours_A": {"Si": [2.03]}, "largest_move_of_the_host_A": 0.37, "guest_Bader_charge_e": -0.78, "change_in_work_function_eV": 1.23, "segregation_energy_eV": -5.97}, "change_in_work_of_separation_eV_per_guest": {"r²SCAN": -2.64, "PBEsol": -2.18, "RPBE": -2.73}, "at_this_coverage": {"r²SCAN": {"J_m2": -0.27, "percent_of_the_clean_work": -10.2}}, "agreement": "The methods agree on the sign. In r²SCAN, PBEsol and RPBE it lowers the work of this parting, which isn't the easiest. They span 0.55 eV, or 20% of the largest."}, "notes_on_the_results": {"doubts": ["So its faces are metastable, and the value of a guest that disturbs them is unsure by up to about 0.7 eV.", "The bare Si3N4 is rough and soft. "]}}, "structure": {"about": "The lowest form at the interface, relaxed in r²SCAN, in Å, from the guest outwards. The interface is normal to z.", "cell": [[13.522, 0.0, 0.0], [-6.761, 11.71, 0.0], [0.0, 0.0, 24.551]], "atoms": "Cl 0.00 0.00 0.00; Ru 1.30 -0.57 -1.88; Ru -1.55 -0.53 -1.71; Ru -0.10 1.77 -1.73; N -2.73 0.22 -0.26; N 2.54 1.12 0.31; N 0.25 2.20 1.73; Si -2.59 -0.33 1.48; Si -0.21 3.00 0.26; Si 2.97 -0.53 0.27; N 0.35 -3.02 0.24; N -1.84 -1.92 1.61; Si -1.36 -2.89 0.24; Si 1.99 1.90 1.69; N 2.48 -1.50 1.62; Ru -0.03 -2.83 -1.82; N -1.91 0.56 2.91; Ru 2.59 1.74 -1.68; Si 1.47 -2.96 1.53; Si -0.88 2.03 3.02; Ru -2.91 1.75 -1.62; N 2.36 0.96 3.09; Ru -0.12 -1.30 -3.92; N -1.78 3.76 0.27; Ru 1.23 1.04 -3.88; N 0.52 -2.93 3.02; Ru -1.51 1.02 -3.87; Si -1.23 -2.75 3.05; Ru 2.57 -2.93 -1.86; Si 3.06 -0.66 3.06; Ru -2.90 -2.82 -1.74; Ru 4.02 -0.52 -1.85; Ru -4.13 -0.49 -1.77; N -4.29 -0.51 1.65; N 0.56 4.61 0.37; N 2.69 3.49 1.65; Ru 1.16 4.21 -1.76; Si -3.48 3.21 0.27; Ru -1.59 4.07 -1.87; N 4.75 -0.40 0.27; Ru 2.59 -1.33 -3.92; N 0.08 1.97 4.50; Ru -2.85 -1.30 -3.84; N -1.97 -4.56 0.28; N -1.92 3.47 3.01; N -4.12 2.33 1.65; Si -2.42 -0.27 4.42; Ru -0.14 3.34 -3.84; N -1.70 -1.88 4.49; Si 1.84 1.82 4.50; N 2.56 -4.36 1.49; N -4.39 -2.99 0.17; N 2.55 -1.51 4.49; Si 1.62 4.84 1.70; Ru 1.20 -3.65 -3.89; Ru -1.50 -3.59 -3.87; Si -1.04 5.44 0.19; Si 1.51 -2.95 4.46; Si -5.24 0.94 1.58; Si -4.93 -2.11 1.59; Ru 3.88 1.04 -3.92; Ru 1.22 -5.17 -1.82; N -1.93 -4.37 3.04; Si 5.53 1.22 0.22; Ru -1.60 -5.11 -1.86; Ru 2.54 3.36 -3.80; N 4.82 -0.47 3.05; N 4.80 -3.13 0.25; N 5.10 2.03 1.69; Ru -4.23 1.06 -3.80; Si -3.68 3.25 3.07; N 0.56 4.90 3.10; Ru 5.22 1.85 -1.97; Ru -2.91 3.36 -3.88; Si 4.42 3.61 1.60; Si -3.78 -4.64 0.21; Ru 3.94 4.22 -1.75; Si -1.19 5.10 3.06; N 0.16 -5.85 1.64; Si 4.31 -4.07 1.58; Si 5.86 -1.79 0.26; N -4.18 -0.46 4.47; N -4.44 -2.96 3.06; Ru 1.22 -0.51 -6.01; Ru -5.66 1.80 -1.72; Ru -1.51 -0.52 -5.97; N 2.57 3.43 4.50; N -1.93 0.56 5.89; Ru -0.14 1.82 -5.98; Ru -4.33 4.22 -1.79; Ru 5.26 -3.00 -1.79; N -6.26 0.93 0.16; Si -0.90 2.00 5.94; N -4.28 4.75 0.24; N 2.32 0.94 5.92; Si 5.56 1.14 3.09; N 4.78 -3.27 3.07; N -4.19 2.39 4.51; N 0.53 -2.92 5.90; Si -0.87 -5.80 3.06; Ru 3.92 -3.66 -3.88; Si -3.69 -4.55 3.09; Ru -0.15 -2.86 -6.01; Si -1.23 -2.75 5.94; Si 3.06 -0.67 5.93; Ru 5.32 -1.34 -3.86; N 2.56 -4.37 4.46; Ru 3.86 -5.23 -1.83; Ru 2.55 1.83 -6.02; Ru -4.23 -3.64 -3.92; Si 1.54 4.87 4.52; Ru -5.55 -1.33 -3.81; Ru -2.87 1.82 -5.97; Si 5.86 -1.89 3.09; Si -5.22 0.96 4.48; Ru 6.71 -0.53 -1.71; Si -4.90 -2.08 4.48; N -6.21 1.00 3.05; Ru 1.16 5.68 -3.95; Ru -1.51 5.71 -3.90; N 5.06 2.01 4.52; Ru 2.56 -2.87 -6.01; N -1.94 3.43 5.96; Ru 3.92 -0.53 -6.01; Si 4.33 3.62 4.47; N -4.39 4.86 3.04; Ru -2.86 -2.85 -6.00; N 6.86 -1.90 1.67; N 0.11 -5.81 4.49; Ru -4.21 -0.51 -6.01; Ru 1.20 4.13 -6.01; Ru -1.50 4.15 -6.00; Si 4.31 -4.17 4.48; Ru -5.60 3.38 -3.83; Si -4.84 5.70 1.55; N -1.94 -4.37 5.96; N 0.08 1.99 7.40; N 4.82 -0.48 5.96; N 0.53 4.88 5.93; Si -3.70 3.24 5.96; Si -2.44 -0.29 7.33; Si 1.84 1.81 7.34; N 5.16 -5.60 1.67; N -1.71 -1.90 7.39; Si -1.23 5.05 5.92; N 2.57 -1.53 7.35; N -4.43 -2.96 5.92; Ru -6.89 1.03 -3.90; Ru 1.20 -5.21 -6.00; Si 1.52 -2.95 7.33; Ru -1.50 -5.20 -6.00; Ru -4.23 5.71 -3.87; Ru 5.26 1.83 -5.99; Si 5.54 1.14 5.96; Ru -0.15 -1.29 -8.15; Ru 3.88 4.16 -6.01; Ru 1.20 1.04 -8.16; Ru -7.01 4.14 -1.74; Si -0.90 -5.80 5.92; N 4.83 -3.34 5.92; Ru -1.50 1.05 -8.15; Ru -5.56 1.82 -5.98; Si -3.69 -4.56 5.97; Ru -4.22 4.15 -5.99; N 6.86 -1.91 4.52; Ru 5.27 -2.87 -6.00; N -4.20 -0.48 7.38; Ru 6.63 -3.66 -3.88; N 2.56 3.42 7.36; Si 5.86 -1.90 5.97; Ru 6.58 -5.25 -1.85; Ru 2.56 -1.27 -8.15; N -6.22 0.97 5.92; Ru 8.02 -2.91 -1.71; Ru -2.85 -1.30 -8.14; Si -4.90 5.72 4.47; Ru -0.15 3.40 -8.15; N -4.43 4.84 5.91; N -4.21 2.37 7.40; Ru 3.90 -5.21 -6.00; N 5.06 -5.78 4.49; Si 1.53 4.85 7.34; Ru 6.63 -0.53 -5.98; N 2.56 -4.39 7.37; N -1.93 0.60 8.75; Ru 1.19 -3.64 -8.15; Ru -1.50 -3.65 -8.14; Si -5.24 0.94 7.35; Si -4.91 -2.10 7.36; Ru 3.89 1.05 -8.15; N 2.37 0.92 8.73; Si -0.89 2.00 8.87; N 5.04 1.99 7.40; Ru 2.55 3.39 -8.15; Ru -4.20 1.06 -8.14; Si 4.32 3.60 7.33; N 0.50 -2.97 8.75; Ru -2.85 3.40 -8.13; Si 3.09 -0.69 8.81; N 0.08 -5.82 7.36; Si -1.23 -2.75 8.88; Si 4.32 -4.21 7.34; Si -7.58 5.78 0.23; N -8.54 4.36 0.15; Ru 3.91 -3.62 -8.15; N -1.97 3.39 8.94; Ru -6.91 5.73 -3.87; Ru 5.25 -1.29 -8.14; Ru -8.29 3.44 -3.91; Ru -4.21 -3.64 -8.17; Ru -5.57 -1.29 -8.15; N 0.49 4.82 8.73; Ru 1.19 5.73 -8.17; Ru -6.91 4.17 -6.00; Ru -1.49 5.72 -8.15; N -1.96 -4.37 8.94; Si -3.73 3.21 8.88; N 4.84 -0.50 8.94; N -8.64 4.48 3.05; Si -1.26 5.00 8.81; N -4.39 -3.01 8.75; N 6.86 -1.92 7.41; Ru 6.60 -5.21 -6.02; Ru 7.97 -2.85 -5.99; Ru 1.20 -0.51 -10.31; Ru -0.14 1.86 -10.23; Ru -1.49 -0.48 -10.29; Ru -5.56 3.39 -8.14; Si -2.37 -0.20 10.21; Si 1.92 1.76 10.16; Si 5.50 1.13 8.87; N 0.15 2.03 10.31; Si -4.92 5.70 7.34; N 4.83 -3.33 8.75; N 2.52 -1.56 10.13; N -1.57 -1.77 10.30; Si -0.91 -5.79 8.81; N 5.04 -5.82 7.36; Si -3.70 -4.61 8.87; Si 1.52 -2.93 10.15; Ru -0.17 -2.84 -10.28; Ru -6.91 1.06 -8.16; Ru 2.55 1.80 -10.31; Ru -2.80 1.86 -10.26; Ru -4.20 5.72 -8.15; N -6.28 0.93 8.75; Si 5.88 -1.94 8.88; Ru 9.27 -5.27 -1.95; N 9.28 -5.42 1.69; Ru 2.54 -2.82 -10.21; N -4.41 4.81 8.75; N 2.56 3.41 10.11; N -4.20 -0.49 10.14; Ru -2.86 -2.90 -10.27; Ru 3.89 -0.48 -10.33; Ru -4.20 -0.50 -10.25; Ru 6.61 -3.63 -8.15; Ru 1.17 4.20 -10.31; Ru -1.47 4.20 -10.34; Si 1.45 4.79 10.16; N 2.56 -4.40 10.15; N -8.68 4.47 5.91; N -4.41 2.42 10.30; Si -4.86 -2.22 10.21; Ru 1.20 -5.21 -10.21; Si -5.37 0.94 10.21; N 4.96 2.02 10.31; Si 4.31 3.68 10.16; Ru 5.24 1.83 -10.23; Ru -1.50 -5.21 -10.33; N 0.13 -5.85 10.13; N 9.34 -5.42 4.53; Ru 3.95 4.20 -10.31; Si 4.35 -4.23 10.15; Ru -5.58 1.84 -10.29; Ru -4.20 4.16 -10.29; Ru -9.63 5.70 -3.92; Ru 5.28 -2.83 -10.29; Ru -8.26 3.40 -8.16; Ru 3.94 -5.18 -10.21; Ru -6.93 5.72 -8.15; Ru 6.57 -0.46 -10.26; Ru -0.23 -1.33 12.14; Ru 9.31 -5.21 -6.00; Ru -1.50 1.05 12.12; Ru 1.13 1.01 12.19; Ru 2.55 -1.29 12.16; Ru -0.14 3.37 12.10; N 6.90 -2.13 10.30; Si -4.95 5.68 10.15; Ru -2.88 -1.35 -12.25; N 5.03 -5.78 10.13; Ru 3.94 1.09 12.10; Ru 1.16 -3.61 -12.23; Ru -1.51 -3.63 12.22; Ru -4.12 1.08 -12.25; Ru 2.56 3.41 12.27; Ru -2.83 3.41 12.22; Ru -6.89 4.18 -10.31; N 9.32 -5.43 7.40; N -8.71 4.50 8.73; Ru 6.61 -5.17 -10.31; Ru -4.21 -3.61 12.12; Ru 7.98 -2.86 -10.30; Ru 3.94 -3.58 -12.23; Ru 5.25 -1.25 12.22; Ru -5.60 -1.21 -12.25; Ru -1.50 5.77 12.16; Ru 1.19 5.85 12.19; Ru -5.46 3.36 12.14; Ru -9.60 5.73 -8.15; Ru -6.89 1.07 12.12; Ru -4.18 5.71 -12.23; Ru 6.61 -3.51 12.14; Ru 9.34 -5.20 -10.23; N 9.33 -5.52 10.31; Ru -8.17 3.38 12.19; Ru -6.89 5.75 12.16; Ru -9.64 5.77 12.10"}, "run_times": ["relaxations with the learned potential PET-MAD, which propose the guest's sites, 3 runs (96 to 318 atoms): 72 to 1,600 s each on 16 vCPUs (AMD EPYC, Intel Xeon).", "r²SCAN relaxation, 4 runs (96 to 97 atoms): 80 to 389 s each on 8 vCPUs (AMD EPYC, Intel Xeon).", "r²SCAN single point, with a search for lower electronic states, in the DFT code, 2 runs (96 atoms): 664 to 1,435 s each on 8 vCPUs (AMD EPYC, Intel Xeon).", "PBEsol stresses of the perfect crystal, for its lattice, in the DFT code (2 atoms): 13 s on 16 vCPUs (AMD EPYC).", "PBEsol single point, with a search for lower electronic states, in the DFT code, 2 runs (96 atoms): 462 to 578 s each on 8 vCPUs (AMD EPYC).", "RPBE stresses of the perfect crystal, for its lattice, in the DFT code (2 atoms): 13 s on 16 vCPUs (AMD EPYC).", "RPBE single point, with a search for lower electronic states, in the DFT code, 2 runs (96 atoms): 418 to 588 s each on 8 vCPUs (AMD EPYC).", "r²SCAN relaxation (318 atoms): 439 s on 16 vCPUs (Intel Xeon).", "r²SCAN relaxation, 10 runs (318 to 319 atoms): 17 to 30 s each on one H200.", "r²SCAN relaxation, 5 runs (318 to 319 atoms): 20 to 23 s each on one H100.", "r²SCAN single point, with a search for lower electronic states, in the DFT code, 9 runs (318 to 319 atoms): 98 to 208 s each on one H200.", "r²SCAN single point, with a search for lower electronic states, in the DFT code, 2 runs (319 atoms): 107 to 168 s each on one H100.", "PBEsol single point, with a search for lower electronic states, in the DFT code, 2 runs (319 atoms): 71 to 78 s each on one H100.", "PBEsol single point, with a search for lower electronic states, in the DFT code, 3 runs (318 to 319 atoms): 62 to 148 s each on one H200.", "RPBE single point, with a search for lower electronic states, in the DFT code, 2 runs (319 atoms): 62 to 86 s each on one H100.", "RPBE single point, with a search for lower electronic states, in the DFT code, 3 runs (318 to 319 atoms): 68 to 107 s each on one H200."]}